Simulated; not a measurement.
{"formula": "Ba2BiRuO6", "space_group": "Fm-3m", "property": "band gap and magnetic moments under pressure", "method": {"name": "r²SCAN, from cells of slightly less and more volume with the shape and atoms relaxed, at 0 K", "program": "dft", "known_error": "In our tests of r²SCAN on nine mostly stiff crystals without moments, the gap's dE/d ln V was on average 1.0 eV from the measured one and its dE/dP 7 meV per GPa, though a soft crystal's error per GPa can be many times that, and those tests say nothing of a magnet's slopes."}, "notes": ["The slopes leave out spin–orbit coupling, which can change them.", "The remaining notes are on the crystal's structure and ground state.", "With spin–orbit coupling a gap in r²SCAN is usually too narrow, so it needn't be nearer the real one than the gap without.", "The magnetic orders were compared without spin–orbit coupling, which is strong on Ru, and can change which is lowest.", "r²SCAN can choose the wrong magnetic order, or give one to a crystal that really has none."], "caution": "Some of these results are doubtful; see the notes after them.", "structure": {"cell": {"a": 8.487}, "sites": [["Ba", "8c", 0.25, 0.25, 0.25], ["Bi", "4a", 0, 0, 0], ["Ru", "4b", 0.5, 0.5, 0.5], ["O", "24e", 0.2691, 0, 0]], "relaxed_in": "r²SCAN", "starting_structure": "a calculated one from the Alexandria database"}, "values": {"gap_slope_with_pressure_meV_per_GPa": -43.0, "gap_slope_with_log_volume_eV": 5.98, "least_direct_gap_slope_with_log_volume_eV": 5.53, "log_moment_slope_with_log_volume": 0.1, "hydrostatic_bulk_modulus_GPa": 139}, "ground_state": {"method": "r²SCAN", "program": "dft", "energy_above_hull_meV_per_atom": 0, "band_gap_eV": 0.82, "band_gap_with_spin_orbit_eV": 0.7, "magnetic_order": "antiferromagnetic"}, "notes_on_the_results": {"notes": ["With 2% less and more volume (steps of 0.02 in ln V), and the shape and atoms relaxed, in the same magnetic order, the pressure changes by +2.91 and −2.65 GPa, which is a bulk modulus of 139 GPa.", "The r²SCAN gap changes by −123 meV when squeezed and by +116 meV when stretched, so dE/d ln V is 5.98 eV and dE/dP is −43.0 meV per GPa.", "The least direct gap changes by −114 meV when squeezed and by +107 meV when stretched, so its dE/d ln V is 5.53 eV and its dE/dP is −39.7 meV per GPa.", "The integral of the spin density's size, which is 0.31 μB per atom, changes by −0.21% when squeezed and by +0.20% when stretched, so d ln m/d ln V is 0.10.", "Its elastic constants didn't settle whether the structure is mechanically stable, and these results are for it with its symmetry kept.", "The remaining notes are on the crystal's structure and ground state.", "Without a U, the gap in r²SCAN of a compound with moments on an open d shell can be several times too narrow."]}, "run_times": {"this_property": ["r²SCAN relaxation in a fixed cell, 5 runs (20 atoms, 108 k-points, spin-polarised): from 17 s to 19 s (both of those: 3 steps) on 16 vCPUs (AMD EPYC), summing to 89 s.", "r²SCAN single point with band energies, 3 runs (20 atoms, 108 k-points, bands at 16 k-points, spin-polarised): 9 to 18 s each on 16 vCPUs (AMD EPYC), summing to 41 s.", "Together these used 35 vCPU-minutes."]}}